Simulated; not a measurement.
{"formula": "Na3OBr", "space_group": "Pm-3m", "property": "band gap under pressure", "method": {"name": "r²SCAN, from cells of slightly less and more volume with the shape and atoms relaxed, at 0 K", "program": "dft", "known_error": "In our tests of r²SCAN on nine mostly stiff crystals without moments, the gap's dE/d ln V was on average 1.0 eV from the measured one and its dE/dP 7 meV per GPa, though a soft crystal's error per GPa can be many times that."}, "notes": ["The remaining notes are on the crystal's structure and ground state.", "The gap in r²SCAN is typically 20 to 30% too narrow, by our tests."], "structure": {"cell": {"a": 4.536}, "sites": [["Na", "3c", 0, 0.5, 0.5], ["O", "1b", 0.5, 0.5, 0.5], ["Br", "1a", 0, 0, 0]], "relaxed_in": "r²SCAN", "starting_structure": "a calculated one from the Materials Project"}, "values": {"gap_slope_with_pressure_meV_per_GPa": 95.1, "gap_slope_with_log_volume_eV": -3.43, "least_direct_gap_slope_with_log_volume_eV": -3.43, "hydrostatic_bulk_modulus_GPa": 36.1}, "measured": ["Measured: bulk modulus 58.6 GPa (cubic)."], "ground_state": {"method": "r²SCAN", "program": "dft", "energy_above_hull_meV_per_atom": 0, "band_gap_eV": 2.61, "magnetic_order": "none"}, "notes_on_the_results": {"notes": ["With 2% less and more volume (steps of 0.02 in ln V), and the shape and atoms relaxed, the pressure changes by +0.75 and −0.69 GPa, which is a bulk modulus of 36.1 GPa.", "The r²SCAN gap changes by +70 meV when squeezed and by −68 meV when stretched, so dE/d ln V is −3.43 eV and dE/dP is 95.1 meV per GPa.", "The gap stays direct, so the least direct gap has nearly the same slope."]}, "run_times": {"this_property": ["r²SCAN relaxation in a fixed cell, 3 runs (5 atoms, 500 k-points, 1 step): 4 to 7 s each on 4 vCPUs, summing to 16 s.", "r²SCAN single point with band energies, 3 runs (5 atoms, 5×5×5 k-mesh, bands at 19 k-points): 3 to 5 s each on 4 vCPUs (Intel Xeon), summing to 11 s.", "Together these used 1.8 vCPU-minutes."]}}